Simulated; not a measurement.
{"formula": "Ca2Sb", "space_group": "I4/mmm", "property": "effective masses", "method": {"name": "r²SCAN+rVV10 without spin–orbit coupling or phonons, as the bare bands' conductivity masses, averaged over each edge's carriers at 300 K", "program": "The DFT code and BoltzTraP2 26.3.1", "known_error": "Our tests don't cover masses that fail their checks, or that are from a gap under 0.1 eV."}, "notes": ["The remaining notes are on the crystal's structure and ground state.", "The ground state's two gaps alone don't show whether spin–orbit coupling has inverted the bands."], "caution": "Some of these results are doubtful; see the notes after them.", "values": {"electron_mass_mₑ": null, "hole_mass_mₑ": null}, "structure": {"cell": {"a": 4.742, "c": 16.643}, "sites": [["Ca", "4c", 0, 0.5, 0], ["Ca", "4e", 0, 0, 0.1751], ["Sb", "4e", 0, 0, 0.3644]], "relaxed_in": "r²SCAN+rVV10", "starting_structure": "a calculated one from the Materials Project"}, "ground_state": {"method": "r²SCAN+rVV10", "program": "dft", "energy_above_hull_meV_per_atom": 0, "magnetic_order": "none"}, "notes_on_the_results": {"notes": ["Carrier masses, by BoltzTraP2 on the DFT code's bands in r²SCAN+rVV10 without spin–orbit coupling, whose gap is 0.08 eV. They are averaged over the carriers in all of a band edge's valleys at 300 K, with one relaxation time. Below, k is in the reciprocal axes of the conventional cell. The figures in these notes are only a guide, and aren't given as values.", "Electrons, whose edge lies at the zone-boundary point k = (0.5, 0.5, 0.5): 0.56 mₑ in the ab plane and 4.49 along c, with a harmonic mean of 0.80. Their density-of-states mass, with all bands and valleys, is 1.38 mₑ. At the edge's own wavevector, the next band lies 0.67 eV higher. Among the states within 0.1 eV of the edge, that vertical distance falls to about 0.28 eV.", "Holes, whose edge lies at a point near k = (0.36, 0.36, 1): 1.38 mₑ in the ab plane and 2.14 along c, with a harmonic mean of 1.57. Their density-of-states mass, with all bands and valleys, is 3.41 mₑ. At the edge's own wavevector, the next band lies 1.84 eV lower. Among the states within 0.1 eV of the edge, that vertical distance falls to about 1.68 eV.", "With a gap under 0.1 eV the masses are unsure, since a slight error in the levels could close it, or change a light mass greatly.", "The remaining notes are on the crystal's structure and ground state.", "In r²SCAN+rVV10, a gap as narrow as this crystal's is often half the real one, or less."]}, "run_times": {"this_property": ["r²SCAN+rVV10 single point with band energies, 2 runs (6 atoms, 147 k-points): 11 s (bands at 1 k-point) and 15 s (bands at 38 k-points) on 4 vCPUs (Intel Xeon).", "r²SCAN+rVV10 single point with band energies, 4 runs (6 atoms, 147 k-points): from 5 s (bands at 215 k-points) to 13 s (bands at 320 k-points) on 16 vCPUs, summing to 31 s.", "BoltzTraP2, band interpolation and Boltzmann transport (6 atoms, 3 bands, 379 irreducible k-points): 3 s on 4 vCPUs (Intel Xeon).", "Together these used 10 vCPU-minutes."]}}